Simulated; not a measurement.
{"formula": "C3H6AgClN4", "space_group": "Pnma", "property": "relaxed structure and formation energy", "method": {"name": "r²SCAN+rVV10", "program": "dft", "known_error": "On molecular and organic crystals with hydrogen in our tests, none with a Hubbard U, it put 14 formation energies 0.1 eV per atom below their measured enthalpies, and made volumes 5% too small, on average. Its competing phases and elements may have used any of our builds. Put on one zero, their energies agreed within 0.13 meV per atom in nine of ten, but about one magnetic run in fifty ended in another state."}, "notes": ["A learned potential took the relaxation's first steps, and DFT finished it. No distortion of lower symmetry was looked for, except any that an order of spins or orbitals brings, so the crystal may be unstable against one.", "The hull is built from a list of measured and predicted phases of these elements, in the same method. Most of those were relaxed by a learned potential and then loosely by DFT, which in a few left the potential's cell as it was.", "In our tests the cohesive energies of 22 transition metals missed by 0.4 eV per atom on average, and a compound carries its elements' errors in proportion.", "The formation energy leaves out zero-point energy, which matters with so much hydrogen.", "An organic compound can lie far above the hull and still keep, since its bonds change only over high barriers.", "The groups are judged by their atoms' distances, and leave out bonds to metals.", "A label such as C1 counts that element's sites, in the structure's order.", "The formation energy is relative to fcc Ag, graphite, N₂ molecules, H₂ molecules and Cl₂ molecules.", "Our list of phases has no other structure of this formula, so none was compared.", "r²SCAN+rVV10 puts Cu's and Ag's filled d levels too high, so such a compound's gap is typically 0.6 to 1.1 eV too narrow, and can close."], "values": {"formation_energy_eV_per_atom": -0.009, "energy_above_hull_meV_per_atom": 354, "cohesive_energy_eV_per_atom": 4.06, "band_gap_eV": 2.58, "gap_is_direct": false, "least_direct_gap_eV": 2.66, "density_g_per_cm3": 2.5, "volume_Å3_per_atom": 10.7, "magnetic_order": "none", "covalent_groups_of_non_metals_per_formula_unit": {"C3H6N4": 1}, "dimensions_of_bonding": 1, "is_polar": false, "nearest_neighbours_Å": {"C–H": 1.08, "N–N": 1.29, "C–N": 1.34, "Ag–C": 2.08, "Ag–Cl": 2.38}, "neighbours": {"Ag": "1 C at 2.08 Å and 2 Cl at 2.38 and 2.92 Å [AgCCl₂, flat, with angles of 95, 96 and 169°]", "C1": "2 N at 1.34 and 1.37 Å (105° apart) and 1 Ag at 2.08 Å", "C2 and C3": "3 H at 1.08 to 1.09 Å and 1 N at 1.45 Å", "N1": "2 N at 1.29 and 1.33 Å and 1 C at 1.45 Å", "N2": "1 N at 1.33 Å and 1 C at 1.34 Å (N–N–C 105°)", "N3": "1 N at 1.32 Å and 2 C at 1.37 and 1.45 Å", "N4": "2 N at 1.29 and 1.32 Å (103° apart)", "H1, H2, H3 and H4": "1 C at 1.08 to 1.09 Å", "Cl": "2 Ag at 2.38 and 2.92 Å (113° apart)"}, "shortest_distances_of_other_pairs_Å": {"Ag–N": 3.06}, "lowest_mixture_of_other_formulas": [{"formula": "NH4Cl", "space_group": "P-43m", "share_of_atoms": 0.4, "formation_energy_eV_per_atom": -0.706, "structure_is_from": "the Materials Project"}, {"formula": "C3H6N6", "space_group": "P2_1/c", "share_of_atoms": 0.333, "formation_energy_eV_per_atom": -0.23}, {"formula": "C", "share_of_atoms": 0.133}, {"formula": "N2", "space_group": "P4_2/mnm", "share_of_atoms": 0.067, "formation_energy_eV_per_atom": -0.047, "structure_is_from": "the Materials Project"}, {"formula": "Ag", "share_of_atoms": 0.067}], "energy_above_that_mixture_meV_per_atom": 354}, "measured": ["The calculation began from the structure of COD 4335195 (doi:10.1021/ic4005449).", "Measured: volume 11.16 Å³/atom (100 K, diffraction)."], "structure": {"cell": {"a": 6.886, "b": 6.206, "c": 15.028}, "sites": [["Ag", "4c", 0.0083, 0.25, 0.1577], ["C", "4c", 0.0241, 0.25, 0.0195], ["C", "4c", 0.1691, 0.25, 0.5289], ["C", "4c", 0.2639, 0.25, 0.8119], ["N", "4c", 0.1317, 0.25, 0.8869], ["N", "4c", 0.1887, 0.25, 0.9716], ["N", "4c", 0.378, 0.25, 0.5422], ["N", "4c", 0.4453, 0.25, 0.6246], ["H", "4c", 0.1415, 0.25, 0.4576], ["H", "4c", 0.1772, 0.25, 0.7517], ["H", "8d", 0.1087, 0.1054, 0.5593], ["H", "8d", 0.1471, 0.6045, 0.3149], ["Cl", "4c", 0.4265, 0.25, 0.1886]], "relaxed_in": "r²SCAN+rVV10", "before_relaxation": {"source": "a measured one from the Crystallography Open Database", "space_group": "Pnma", "cell": {"a": 6.99, "b": 6.334, "c": 15.124}, "sites": [["Ag", "4c", 0.0167, 0.25, 0.1588], ["C", "4c", 0.0279, 0.25, 0.0203], ["C", "4c", 0.1739, 0.25, 0.5266], ["C", "4c", 0.2609, 0.25, 0.8114], ["N", "4c", 0.131, 0.25, 0.8872], ["N", "4c", 0.1898, 0.25, 0.9715], ["N", "4c", 0.3829, 0.25, 0.5408], ["N", "4c", 0.4461, 0.25, 0.6239], ["H", "4c", 0.159, 0.25, 0.4629], ["H", "4c", 0.192, 0.25, 0.7574], ["H", "8d", 0.125, 0.1266, 0.5527], ["H", "8d", 0.161, 0.6255, 0.3141], ["Cl", "4c", 0.4325, 0.25, 0.1887]]}}, "notes_on_the_results": {"notes": ["The strongest bonds, judged by their lengths, form chains, and the shortest contact between those is H–H at 2.61 Å. Between atoms other than H it is C–N at 3.08 Å.", "The relaxed crystal is itself among the listed phases, and the Materials Project or the COD lists a sample in its space group.", "No moments survive from a start with parallel spins.", "The band gap is indirect, from a point near k = (0.3, 0.46, 0) to a point near k = (0, 0.33, 0). The least direct gap lies at a point near k = (0, 0.4, 0). Here k is in the reciprocal axes of the conventional cell."]}, "run_times": {"relaxation_and_ground_state": ["The learned potential PET-MAD, first guess at the structure, which DFT may not use (60 atoms): 19 s on 4 vCPUs (AMD EPYC).", "r²SCAN+rVV10 single point (60 atoms, 18 k-points, spin-polarised): 17 s on 16 vCPUs (AMD EPYC).", "r²SCAN+rVV10 relaxation, 2 runs (60 atoms): 18 s (60 k-points, 2 steps) and 30 s (18 k-points, 11 steps) on 16 vCPUs (AMD EPYC).", "r²SCAN+rVV10 single point with band energies, 3 runs (60 atoms, 18 k-points): from 10 s (bands at 10 k-points) to 20 s (bands at 23 k-points) on 16 vCPUs, summing to 50 s.", "Together these used 32 vCPU-minutes."]}}